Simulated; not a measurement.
{"formula": "Y2CuInS4", "space_group": "Cmcm", "property": "electric field gradients and quadrupole couplings", "method": {"name": "r²SCAN", "program": "dft", "known_error": "In our tests on 74 crystals, 83 quadrupole couplings of various elements lay typically 10% from the measured ones, and within 25% four times in five, though small ones can be far off."}, "notes": ["The gradients are for atoms at rest. Vzz is the tensor's principal value of largest size. A coupling is the size of eQVzz/h, for the isotope's tabulated quadrupole moment Q (Stone, IAEA, INDC(NDS)-0833, 2021). A site's number counts its element's sites in the structure's order.", "Spin–orbit coupling is left out, which can move the gradients at and beside In. In our tests it moved some heavy elements' by next to nothing, and Bi's in Bi₂Se₃ by over half.", "The remaining notes are on the crystal's structure and ground state.", "r²SCAN puts Cu's and Ag's filled d levels too high, so such a compound's gap is typically 0.6 to 1.1 eV too narrow, and can close."], "caution": "Some of these results are doubtful; see the notes after them.", "structure": {"cell": {"a": 3.938, "b": 13.496, "c": 13.704}, "sites": [["Y", "8f", 0, 0.3655, 0.0621], ["Cu", "4c", 0, 0.8344, 0.25], ["In", "4c", 0, 0.1043, 0.25], ["S", "4a", 0, 0, 0], ["S", "4c", 0, 0.4297, 0.25], ["S", "8f", 0, 0.2631, 0.6112]], "relaxed_in": "r²SCAN", "starting_structure": "a calculated one from the Alexandria database"}, "values": {"sites": {"Y": {"Vzz_1e21_V_per_m2": 0.81, "asymmetry": 0.86}, "Cu": {"Vzz_1e21_V_per_m2": -1.98, "asymmetry": 0.76, "Vzz_axis": "along a", "isotope": "63Cu", "quadrupole_coupling_size_MHz": 10.5, "highest_NQR_line_MHz": 5.75}, "In": {"Vzz_1e21_V_per_m2": 3.35, "asymmetry": 0.16, "isotope": "115In", "quadrupole_coupling_size_MHz": 62.5, "highest_NQR_line_MHz": 10.4}, "S1": {"Vzz_1e21_V_per_m2": -1.57, "asymmetry": 0.87, "isotope": "33S", "quadrupole_coupling_size_MHz": 2.63, "highest_NQR_line_MHz": 1.47}, "S2": {"Vzz_1e21_V_per_m2": 4.69, "asymmetry": 0.88, "isotope": "33S", "quadrupole_coupling_size_MHz": 7.87, "highest_NQR_line_MHz": 4.41}, "S3": {"Vzz_1e21_V_per_m2": 2.77, "asymmetry": 0.76, "isotope": "33S", "quadrupole_coupling_size_MHz": 4.65, "highest_NQR_line_MHz": 2.54}}}, "ground_state": {"method": "r²SCAN", "program": "dft", "energy_above_hull_meV_per_atom": 50, "magnetic_order": "none"}, "notes_on_the_results": {"notes": ["By Löwdin's projections, Cu's d orbitals hold 9.76 electrons, and dxy + dx²−y² − (dxz + dyz)/2 − dz² is −0.02, with z along the axis of Vzz. These counts move charge from anions to cations, so they compare only between sites with like neighbours, and to about 0.03 electron. A positive imbalance makes Vzz more positive, but uneven p orbitals, which aren't counted, often outweigh it.", "Where the asymmetry is near 1, Vzz's sign and axis say little."]}, "run_times": {"this_property": ["r²SCAN single point with electric field gradients (16 atoms, 180 k-points): 10 s on 16 vCPUs (AMD EPYC).", "r²SCAN single point (16 atoms, 180 k-points): 12 s on 16 vCPUs (AMD EPYC).", "Together these used 5.9 vCPU-minutes."]}}